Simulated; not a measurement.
{"formula": "K3Au3Sb2", "space_group": "R-3m", "property": "doping limits", "method": {"name": "r²SCAN+rVV10 supercells of the charged native defects, at one k-point, corrected for their size, and set against HSE06's band edges", "program": "VASP 6.6.1, with our DFT code for the band edges and the permittivity, and pydefect 0.10.1 for the correction", "known_error": "Where two crystals' limits differed by 0.75 eV or more, the one with the lower value had reached the higher measured carrier density in 26 of 26 p-type pairs, mostly against three oxides, and 36 of 47 n-type ones, and in wide gaps the limits can be too hopeful by 0.7 eV or more."}, "notes": ["The limits are from vacancies of K, Au and Sb; interstitial K, Au and Sb; the antisites Sb on K, Sb on Au, K on Sb, Au on Sb and Au on K. Net charges are in brackets, with any spin. With its electrons paired, each is taken at its usual charges, or, if it has none, at growing charges of both signs, up to one that is too great for it, and beyond 4 only as far as its ions' full charges lead. Unpaired electrons are tried where one of those states has a level for them. A listed state needn't be the defect's stable one anywhere in the gap, and at a high charge may include carriers that the host traps beside it. The supercell has 48 atoms, and its images lie 11.8 Å apart. There, at one mean-value k-point, away from Γ, VASP relaxed 109 defect structures with PBEsol, and then, with r²SCAN+rVV10, each defect's best at each charge that it held. A relaxation stops, often at its first step in the second functional, once it is predicted to gain under 4 meV more in the first or 8 meV in the second, and that gain is counted. One that runs out of steps may have up to 50 meV left. The size correction (after Kumagai and Oba) uses a static permittivity of 14.5 to 17.2 by axis.", "A limit is the Fermi level at which the first of these native defects costs nothing, and says nothing of whether a dopant dissolves or is shallow.", "The remaining notes are on the crystal's structure and ground state.", "Without spin–orbit coupling, a narrow gap in r²SCAN+rVV10 of a compound of Sb, Te, Hg or Tl can be too wide as well as too narrow.", "With spin–orbit coupling a gap in r²SCAN+rVV10 is usually too narrow, so it needn't be nearer the real one than the gap without."], "structure": {"cell": {"a": 6.154, "c": 21.542}, "sites": [["K", "3a", 0, 0, 0], ["K", "6c", 0, 0, 0.4204], ["Au", "9d", 0.5, 0, 0.5], ["Sb", "6c", 0, 0, 0.2599]], "relaxed_in": "r²SCAN+rVV10", "starting_structure": "a measured one from the Crystallography Open Database"}, "values": {"host_band_gap_eV": 1.39, "p_type_limit_above_valence_band_eV": null, "n_type_limit_below_conduction_band_eV": -0.34, "growth_for_these_limits": "the best for each doping"}, "ground_state": {"method": "r²SCAN+rVV10", "program": "our DFT code", "energy_above_hull_meV_per_atom": 0, "magnetic_order": "none"}, "notes_on_the_results": {"notes": ["Aligned by the mean electrostatic potential, HSE06's valence-band top lies 0.21 eV below r²SCAN+rVV10's, and its conduction-band bottom 0.06 eV above r²SCAN+rVV10's, whose gap is 1.12 eV with the supercell's settings. These values leave out spin–orbit coupling, which narrows the ground state's gap by 0.31 eV. The chemical potentials are bounded by the crystal's competing phases, calculated in our DFT code with r²SCAN+rVV10 at 0 K. Any lower form of its own formula is ignored.", "p-type limit: not settled, since the whole cell rearranged around Au on K (2+), which might pin first. The structures that did settle put it at −0.32 eV or more, counted from the valence-band top into the gap. Only with the Fermi level at that value would interstitial K (+), Sb on K (2+), Au on Sb (2+) and Sb on K (3+, spin 1/2) cost nothing. This is with chemical potentials, counted from the elements at 0 K, of −0.92 eV for K, −0.22 eV for Au and −0.32 eV for Sb.", "In that growth, with the Fermi level at the valence-band top, the formation energies, in the order in which the donors would pin it, are 0.32 eV for interstitial K (+), 0.63 eV for Sb on K (2+), 0.63 eV for Au on Sb (2+), 0.96 eV for Sb on K (3+, spin 1/2), 1.43 eV for Sb on K (4+), 0.40 eV for interstitial Au (+), 0.96 eV for the Sb vacancy (2+, spin 1/2), 1.50 eV for interstitial Sb (3+), 1.01 eV for K on Sb (2+), 1.19 eV for interstitial Sb (2+, spin 1/2), 1.27 eV for Sb on Au (2+), 0.66 eV for the Sb vacancy (+), 0.96 eV for Au on Sb (+, spin 1/2), 1.17 eV for Sb on Au (+, spin 1/2), 1.34 eV for Sb on K (+, spin 1/2), 1.57 eV for interstitial Sb (+) and 2.01 eV for K on Sb (+, spin 1/2). Where a defect costs more at a greater charge, by these energies it never takes that charge with the Fermi level in the gap. Interstitial K (+) has 4 K at 3.00 to 3.65 Å, 3 Au at 3.17 Å and 3 Sb at 3.56 Å, and one K atom has moved 1.5 Å away from it.", "n-type limit: −0.34 eV, counted from the conduction-band bottom into the gap, and so inside the band. Only with the Fermi level there would the K vacancy (−) cost nothing. This is in the growth that favours n-type doping most, with chemical potentials, counted from the elements at 0 K, of −0.71 eV for K, −0.11 eV for Au and −0.80 eV for Sb, in equilibrium with solid KAu₅ from the Materials Project and solid K₂AuSb from the Materials Project.", "In that growth, with the Fermi level at the conduction-band bottom, the formation energies, in the order in which the acceptors would pin it, are 0.34 eV for the K vacancy (−), 0.41 eV for the Au vacancy (−), 2.32 eV for the Sb vacancy (3−), 1.60 eV for Au on Sb (2−), 2.58 eV for Au on Sb (3−, spin 1/2), 3.45 eV for Au on Sb (4−), 4.22 eV for Sb on K (4−), 2.17 eV for the Sb vacancy (2−, spin 1/2), 2.21 eV for Sb on Au (2−), 3.37 eV for Sb on K (3−, spin 1/2), 2.28 eV for Sb on K (2−), 1.29 eV for Au on Sb (−, spin 1/2), 3.14 eV for K on Sb (2−), 1.73 eV for the Sb vacancy (−), 2.14 eV for Sb on Au (−, spin 1/2), 2.36 eV for Sb on K (−, spin 1/2), 2.58 eV for interstitial Sb (−) and 2.88 eV for K on Sb (−, spin 1/2). Where a defect costs more at a greater charge, by these energies it never takes that charge with the Fermi level in the gap. For interstitial Sb (3−) there is only a rough estimate from PBEsol, by which it would pin the Fermi level later. Around the K vacancy (−), its 4 nearest K (at first 3.43 to 4.02 Å away) move about 0.45 Å inwards, its 4 nearest Sb (at first 3.46 to 3.57 Å away) move by under 0.05 Å on average, and its 6 nearest Au (at first 3.52 Å away) move about 0.05 Å outwards.", "The Sb vacancy (3+), interstitial Sb (4+), interstitial Au (3+), interstitial Au (2+), Sb on Au (4+), Sb on Au (3+), K on Sb (4+), K on Sb (3+), Au on Sb (4+) and Au on Sb (3+) are left out, since each doesn't hold that charge here, and takes electrons from the valence band or from distant atoms. Sb on Au (4−), Sb on Au (3−), K on Sb (4−) and K on Sb (3−) are left out, since each doesn't hold that charge here, and gives electrons to the conduction band or to distant atoms. Whether a defect holds a charge was tested only in PBEsol or r²SCAN, so a state that is left out might be held with the Fermi level between r²SCAN's band edge and HSE06's. The n-type limit lies beyond r²SCAN's own band edge, so such a state could pin the Fermi level sooner. A hole or an electron in a wide orbital that is made of a band's own states is taken to move with that band's edge from r²SCAN to HSE06. The formation energies above include that change, which is 0.21 eV for the Sb vacancy (2+, spin 1/2), 0.42 eV for interstitial Sb (3+), 0.42 eV for Sb on K (4+), 0.21 eV for Sb on K (3+, spin 1/2), 0.42 eV for Sb on Au (2+), 0.13 eV for Sb on K (4−), 0.06 eV for Sb on K (3−, spin 1/2), 0.13 eV for Au on Sb (4−) and 0.19 eV for Au on Sb (3−, spin 1/2)."]}, "run_times": {"this_property": ["Our DFT code, r²SCAN single point, 2 runs (8 atoms): 7 s (50 k-points) and 10 s (196 k-points) on 4 vCPUs (AMD EPYC).", "Our DFT code, r²SCAN single point with band energies, 2 runs (8 atoms, 50 k-points): 9 s (bands at 26 k-points) and 13 s (bands at 48 k-points) on 4 vCPUs (AMD EPYC).", "Our DFT code, HSE06 single point with band energies (8 atoms, 108 k-points, bands at 2 k-points): 86 s on 16 vCPUs (Intel Xeon).", "Our DFT code, r²SCAN single point with band energies (8 atoms, 108 k-points, bands at 4 k-points): 8 s on 4 vCPUs (Intel Xeon).", "Our DFT code, r²SCAN DFPT Γ-point phonons, permittivity and Born charges with their ground state (8 atoms, 108 k-points, 7×7×7 k-mesh for the density and further k-points of its own for the field's response): 2.6 min on 16 vCPUs (Intel Xeon).", "pydefect, finite-size charge corrections, 151 runs: 1 to 4 s each on 4 vCPUs, summing to 5.8 min.", "Its runs, timed or not, include those on the perfect crystal, and any on an element, but not those behind its hull of competing phases."]}}